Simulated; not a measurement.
{"formula": "Sr2ZnReO6", "space_group": "I4/m", "property": "phonon spectrum", "method": {"name": "harmonic phonons by finite displacements in r²SCAN", "program": "Our DFT code for the forces and phonopy 4.13 for the interpolation, with our own scripts for the force constants and sums", "known_error": "In our tests of r²SCAN, 11 of 136 crystals with a measured structure had an imaginary mode, and in 7 crystals whose lowest mode was at 20i to 73i cm⁻¹, VASP's lay within 9 cm⁻¹ of it."}, "notes": ["The force constants are from frozen waves at 6 distinct wavevectors, on a superlattice that is at least 11 Å across.", "Its magnetic state has less symmetry than its space group, as has any distortion that comes with it, which can split modes, and where it makes two kinds of one named point, the softer is listed.", "The electrons are smeared by 0.15 eV, which weakens any anomaly that comes from the Fermi surface.", "The zone's boundary is listed only where a wave doubles the cell.", "The k-points can move a metal's low modes far: in our tests a denser mesh raised one by half in one metal, and made a large imaginary one real in another.", "The spectrum is that of this magnetic state, and weak moments that the real metal lacks could hide an instability.", "The dispersion's lines are in the reciprocal axes of the conventional cell, and run from Γ up to the wave that doubles the primitive cell. A point with * is interpolated, which is least sure for the lowest branches, and can make a real mode imaginary. The moments make some equivalent directions unlike. Each line is only one of those, and its indices don't say which.", "A negative frequency is an imaginary one.", "Wavevectors q are in the reciprocal axes of the conventional cell.", "The values leave out spin–orbit coupling.", "The remaining notes are on the crystal's structure and ground state.", "Without a U, r²SCAN can turn an insulating oxide or halide with moments into a metal.", "The magnetic orders were compared without spin–orbit coupling, which is strong on Re, and can change which is lowest.", "r²SCAN can give a metal moments that are too large, or that the real one lacks, and can choose the wrong order."], "caution": "Some of these results are doubtful; see the notes after them.", "values": {"has_imaginary_modes": null, "most_imaginary_frequency_cm-1": null, "most_imaginary_at": null, "highest_frequency_cm-1": null, "optical_frequencies_at_gamma_cm-1": null, "frequencies_at_zone_boundary_cm-1": null, "dispersion_cm-1": null, "density_of_states": null, "mean_frequency_cm-1": null, "zero_point_energy_meV_per_atom": null, "vibrational_entropy_J_per_K_mol_atoms": null, "isochoric_heat_capacity_J_per_K_mol_atoms": null}, "structure": {"cell": {"a": 5.538, "c": 8.071}, "sites": [["Sr", "4d", 0, 0.5, 0.25], ["Zn", "2a", 0, 0, 0], ["Re", "2b", 0, 0, 0.5], ["O", "4e", 0, 0, 0.2596], ["O", "8h", 0.219, 0.3023, 0]], "relaxed_in": "r²SCAN", "starting_structure": "a measured one from the Crystallography Open Database"}, "ground_state": {"method": "r²SCAN", "program": "our DFT code", "energy_above_hull_meV_per_atom": 19, "magnetic_order": "ferromagnetic"}, "notes_on_the_results": {"notes": ["The imaginary modes weren't calculated again with more k-points, although too few can make one where the bands are steep.", "There are imaginary modes at 1 of the 6 wavevectors that were calculated. The lowest calculated mode is 547i cm⁻¹ at the zone-boundary point q = (0, 0, 1). It has 100% of its kinetic energy on O, and moves the atoms mostly perpendicular to c. O moves furthest. So in r²SCAN the crystal would distort at 0 K, but that functional can invent such a mode in a magnetic metal. In our test it gave a stable ferromagnet (hcp Co) a mode of about 250i cm⁻¹ in two codes, where PBEsol has a real one at 266 cm⁻¹. Only one calculated wavevector has an imaginary mode, and a large one, as in that test. So it may well be invented, and no number here counts as a value.", "The sums over the modes don't count as values, since they need every mode to be real. With every imaginary mode, which is 2.1% of all, taken as a real one of the same size, the sums over the zone give a mean frequency of 285 cm⁻¹, a zero-point energy of 52.9 meV per atom, and at 298 K an entropy of 25.3 and a heat capacity of 20.7 J/(K·mol of atoms). The lowest gap in the spectrum runs from 680 to 713 cm⁻¹.", "It's calculated as a metal, without LO–TO splitting, so if the real crystal has a gap, the top of each band of modes may be too low.", "The forces are those of its calculated ferromagnetic order at 0 K.", "The remaining notes are on the crystal's structure and ground state.", "A distortion to a lower symmetry strains the crystal by up to 0.4% and shifts atoms by up to 0.01 Å, which is averaged out in the structure that is given."]}, "run_times": {"this_property": ["Our DFT code, r²SCAN single point, 92 runs (spin-polarised): from 14 s (10 atoms, 8×8×8 k-mesh) to 88 s (20 atoms, 256 k-points) on 16 vCPUs, summing to 93 min.", "phonopy, phonon spectrum and thermal properties from given force constants (10 atoms): 2 s on 4 vCPUs (Intel Xeon).", "phonopy, phonon density of states from given force constants (10 atoms): 1 s on 4 vCPUs (Intel Xeon).", "phonopy, phonon dispersion from given force constants (10 atoms): 1 s on 4 vCPUs (Intel Xeon).", "Together these used 25 vCPU-hours."]}}